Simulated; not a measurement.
{"formula": "BaLaIr4Ge4", "space_group": "P4/mmm", "property": "plasma frequency and Fermi velocity", "method": {"name": "r²SCAN", "program": "The DFT code and BoltzTraP2 26.3.1", "known_error": "In our tests on 28 metals, its plasma frequencies missed the measured ones by 13% in the median and were mostly too high, most of all in the magnets Fe and FeSn, at 1.7 and 2.6 times the measured."}, "notes": ["BoltzTraP2 interpolated the bands from 1656 irreducible k-points. The sums over the Fermi surface are at 300 K, without spin–orbit coupling. The plasma frequency is Drude's, unscreened. All electrons are taken to have one mean free path λ, which isn't calculated. Correlations that make electrons heavier are left out."], "values": {"plasma_frequency_eV": 3.23, "rms_fermi_velocity_1e5_m_per_s": 3.81, "resistivity_times_mean_free_path_1e-16_ohm_m2": 20.8, "lowest_plasma_frequency_eV": 2.76, "highest_plasma_frequency_eV": 4.01, "resistivity_times_mean_free_path_along_best_axis_1e-16_ohm_m2": 14.6, "resistivity_times_mean_free_path_along_worst_axis_1e-16_ohm_m2": 26.5}, "structure": {"cell": {"a": 4.202, "c": 11.289}, "sites": [["Ba", "1a", 0, 0, 0], ["La", "1d", 0.5, 0.5, 0.5], ["Ir", "4i", 0, 0.5, 0.2668], ["Ge", "2g", 0, 0, 0.3784], ["Ge", "2h", 0.5, 0.5, 0.1505]], "relaxed_in": "r²SCAN", "starting_structure": "a calculated one, made by putting other elements into a structure from the Materials Project or the Crystallography Open Database and relaxing it with the learned potential PET-OMat"}, "ground_state": {"method": "r²SCAN", "program": "dft", "energy_above_hull_meV_per_atom": 28, "magnetic_order": "none"}, "notes_on_the_results": {"notes": ["The plasma frequency is 2.76 eV in the ab plane and 4.01 along c, with a root mean square of 3.23. On their own k-mesh, these sums have 0.55 states per eV and atom at the Fermi level.", "The resistivity times λ is 26.5 × 10⁻¹⁶ Ω m² in the ab plane and 14.6 along c, with a harmonic mean of 20.8."]}, "run_times": {"this_property": ["r²SCAN single point with band energies (10 atoms, 256 k-points, bands at 50 k-points): 26 s on 4 vCPUs (AMD EPYC).", "r²SCAN single point with band energies, 9 runs (10 atoms, 256 k-points): from 10 s (bands at 105 k-points) to 24 s (bands at 654 k-points) on 16 vCPUs (AMD EPYC), summing to 2.5 min.", "BoltzTraP2, band interpolation and Boltzmann transport, 5 runs (10 atoms, 6 bands): from 3 s (50 irreducible k-points) to 16 s (1,656 irreducible k-points) on 4 vCPUs (Intel Xeon), summing to 31 s.", "Together these used 45 vCPU-minutes."]}}